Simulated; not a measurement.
{"formula": "PbBr2", "space_group": "Cmce", "property": "relaxed structure and ground state", "method": {"name": "PBE", "program": "dft", "in_general": "The crystal is relaxed with density functional theory in a plane-wave PAW code, using PBE, a GGA functional, with spin. DFT starts from a learned potential's guess (PET-MAD or PET-OMat) where that lies near the starting structure, and from the starting structure too where the guess goes far. A few collinear magnetic orders are tried wherever a moment survives, and the relaxation keeps the starting symmetry unless such an order lowers it. All this is at 0 K, for perfectly ordered crystals, without zero-point energy, spin–orbit coupling, a Hubbard U or long-range dispersion forces.", "caveats": ["Spin–orbit coupling, which is left out, may narrow this gap. In our tests on 186 insulators with lead, pooled over methods from PBE and r²SCAN to hybrids and G₀W₀, it took 0.3 eV off the gap in the median, and up to 1.4."]}, "structure": {"cell": {"a": 4.498, "b": 7.777, "c": 14.592}, "sites": [["Pb", "4a", 0, 0, 0], ["Br", "8f", 0, 0.1665, 0.3861]], "relaxed_in": "PBE", "starting_structure": "a measured one from the Crystallography Open Database", "before_relaxation": {"space_group": "Pnma", "cell": {"a": 8.068, "b": 4.767, "c": 9.466}, "sites": [["Pb", "4c", 0.235, 0.25, 0.087], ["Br", "4c", 0.02, 0.25, 0.83], ["Br", "4c", 0.14, 0.25, 0.43]]}}, "values": {"volume_Å3_per_atom": 42.54, "density_g_per_cm3": 4.78, "formation_energy_eV_per_atom": -0.938, "band_gap_eV": 2.67, "least_direct_gap_eV": 2.91, "magnetic_order": "none"}, "measured": ["The calculation began from the structure of COD 9009196 (Wyckoff, Crystal Structures, volume 1, 1963)."], "notes_on_the_results": {"notes": ["Relaxed PbBr₂: space group Cmce, 6 atoms in the primitive cell, 42.54 Å³ per atom, 4.78 g/cm³", "The crystal began in space group Pnma with 12 atoms in the primitive cell, and ended within 0.03 Å of this higher symmetry.", "Neighbours: Pb has 6 Br at 3.08 Å [PbBr₆ octahedron, angles 86 to 94°]. Br has 3 Pb at 3.08 Å.", "The strongest bonds, judged by their lengths, form layers, and the shortest contact between those is Br–Br at 4.57 Å.", "DFT ends in this structure from a learned potential's guess, which lay near the starting structure.", "Formation energy: −0.938 eV per atom, from fcc Pb (space group Fm-3m) and solid Br₂ (space group Cmce).", "Magnetism: no moments survive from a start with parallel spins.", "Band gap (PBE): 2.67 eV, indirect, from a point near k = (0.61, 0, 0) to Γ. The least direct gap is 2.91 eV, at Γ. Spin–orbit coupling, which is left out, may narrow this gap. In our tests on 186 insulators with lead, pooled over methods from PBE and r²SCAN to hybrids and G₀W₀, it took 0.3 eV off the gap in the median, and up to 1.4. Here k is in the reciprocal axes of the conventional cell."]}, "run_times": {"this_calculation": ["PBE single point, 2 runs (spin-polarised): 3 s (6 atoms, 42 k-points) and 5 s (12 atoms, 45 k-points) on 4 vCPUs (AMD EPYC).", "PBE relaxation, 4 runs: from 3 s (6 atoms, 42 k-points, 2 steps) to 19 s (12 atoms, 45 k-points, 15 steps) on 4 vCPUs (AMD EPYC), summing to 36 s.", "PBE relaxation (12 atoms, 80 k-points, 2 steps): 4 s on 16 vCPUs (AMD EPYC).", "PBE single point with band energies, 2 runs (6 atoms, 42 k-points): 4 s (bands at 31 k-points) and 6 s (bands at 85 k-points) on 4 vCPUs (AMD EPYC).", "Together these used 4.7 vCPU-minutes."]}}